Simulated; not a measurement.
{"formula": "Li3AuS2", "space_group": "Ibam", "property": "electronic permittivity and Born charges", "method": {"name": "HSE06 perturbation theory, with the ions held, on the structure from r²SCAN", "program": "dft", "known_error": "In our tests of HSE06 on 19 crystals without moments, the electronic permittivity was typically 2% from the measured one, and at worst 35% too low."}, "notes": ["The indices and the reflectance, at normal incidence, hold well below the gap and above the vibrations, and the polarisability is by Clausius and Mossotti's relation. A single permittivity is a mean over directions, and the single index and the reflectance follow from the mean electronic permittivity. The principal indices are listed lowest first, and the birefringence is their spread.", "Tensors have x along a and y in the plane of a and b, and a Born tensor is that of the atom at its site's listed position, with a row for each direction of the field. An element's sites are numbered in the structure's order.", "The structure's stability wasn't tested in HSE06.", "The values leave out spin–orbit coupling.", "The remaining notes are on the crystal's structure and ground state.", "The gap in r²SCAN is typically 20 to 30% too narrow, by our tests.", "With spin–orbit coupling a gap in r²SCAN is usually too narrow, so it needn't be nearer the real one than the gap without."], "caution": "The crystal's structure or ground state is in some doubt; see the notes after the results.", "values": {"electronic_permittivity": 4.89, "refractive_index": 2.21, "principal_refractive_indices": [2.188, 2.191, 2.256], "birefringence": 0.068, "reflectance_below_the_gap": 0.142, "electronic_polarisability_Å3_per_formula_unit": 13.8, "electronic_permittivity_tensor": [[4.8, 0, 0], [0, 4.79, 0], [0, 0, 5.09]], "born_charges_e": [{"site": "Li1", "mean": 1.08, "tensor": [[1.29, 0, 0], [0, 0.81, 0], [0, 0, 1.13]]}, {"site": "Li2", "mean": 1.14, "tensor": [[0.97, 0, -0.27], [0, 1.32, 0], [0.01, 0, 1.15]]}, {"site": "Au", "mean": 0.33, "tensor": [[0.53, -0.71, 0], [-0.74, 0.29, 0], [0, 0, 0.18]]}, {"site": "S", "mean": -1.85, "tensor": [[-1.87, 0.25, 0], [0.2, -1.87, 0], [0, 0, -1.8]]}]}, "structure": {"cell": {"a": 5.786, "b": 11.268, "c": 6.295}, "sites": [["Li", "4a", 0, 0, 0.25], ["Li", "8g", 0, 0.2723, 0.25], ["Au", "4d", 0.5, 0, 0], ["S", "8j", 0.2069, 0.1411, 0]], "relaxed_in": "r²SCAN", "starting_structure": "a measured one from the Crystallography Open Database"}, "ground_state": {"method": "r²SCAN", "program": "dft", "energy_above_hull_meV_per_atom": 0, "magnetic_order": "none"}, "notes_on_the_results": {"notes": ["The remaining notes are on the crystal's structure and ground state.", "Learned potentials relaxed some other structures of this formula and put them higher, and DFT didn't calculate them, so one may still be lower."]}, "run_times": {"this_property": ["HSE06 single point (12 atoms, 3×3×3 k-mesh): 8 s on 16 vCPUs (AMD EPYC).", "HSE06 DFPT permittivity and Born charges with their ground state (12 atoms, 3×3×3 k-mesh, 6×6×6 k-mesh for the field's response in a reduced basis, 8×8×8 k-mesh for the sum of the electric susceptibility, 2×2×2 k-mesh for the exact exchange in that response): 14 min on 16 vCPUs (AMD EPYC).", "Together these used 3.8 vCPU-hours."]}}